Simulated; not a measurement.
{"material": "amorphous SiO₂/largely crystalline HfO₂ with an oxide layer of 75% Ba and 25% V", "family": "dipole layers between amorphous silica and largely crystalline hafnia", "design": {"dopant": "V", "codopant": "Ba", "share": 75}, "added_cations_1e14_per_cm2": {"Ba": 5.44, "V": 1.81}, "method": "Learned potentials made this structure. NEP89 quenched the two films, and PET-MAD relaxed them, and then, with every mass set to 25 u, melted the middle of the stack at 5000 K, held it at 3200 K for 4.5 ps, cooled it to 1400 K in 9 ps and then to 100 K, and relaxed it. r²SCAN at 500 eV (PAW, Γ point, dipole correction) then relaxed it for up to 12 steps, towards 0.12 eV/Å. Atoms tagged 0 stayed where the potentials put them, and those tagged 2 moved as one body. The undoped stacks' and crystalline oxides' values were calculated beforehand in the DFT code, with the same PAW files. A threshold shift is the vacuum step of a blank, which is the same stack with a layer of HfO₂, less this stack's.", "check_against_measurements": "This method missed its check: for six elements, differences between mean shifts were 0.32 V off, where 0.25 was allowed and predicting no change gives 0.44. That supports a large change's direction, and not its size. The other quantities are unchecked. No measured shift was compared for Ba. No measured shift was compared for V.", "limits": "There is no silicon channel, gate metal or fixed charge, and the layer was put at the interface by hand. The potentials have no explicit long-range electrostatics. PET-MAD's energies favour large dipoles more than r²SCAN's do, so it probably exaggerates differences between layers. The slab's free faces can set its gap. The melt's height is fixed by an assumed volume for each oxide, which the added thickness mostly repeats.", "note": "This is one small glass. Its step scatters from glass to glass by 0.6 to 1.2 V, depending on the layer, so only the mean of many is a prediction. A state's shares are as the DFT code divides it among the atoms, and another division would give other shares.", "zero_of_the_shifts": "The blank only adds HfO₂ to HfO₂, which should shift nothing, yet its vacuum step lies 0.26 ± 0.05 V from that of the stack with no layer, for an unknown cause. So the zero of these shifts is unsure by about that much, and those from the blank were mostly more negative than the measured ones.", "threshold_shift_of_all_cells_V": {"mean": -1.229, "standard_error": 0.091, "cells": 128, "mean_from_the_stack_with_no_layer": -0.965}, "r2SCAN": {"vacuum_step_hafnia_less_silica_eV": -0.101, "slab_gap_eV": 1.969, "highest_filled_state_shares": {"Si": 0.0, "O": 0.93, "Hf": 0.04, "V": 0.0, "Ba": 0.03}, "lowest_empty_state_shares": {"Si": 0.0, "O": 0.25, "Hf": 0.02, "V": 0.72, "Ba": 0.01}, "threshold_shift_V": -1.139, "largest_force_left_eV_per_angstrom": 0.1, "dopants": {"Ba": {"effective_coordination_number": 4.76, "oxygen_bond_angstrom": 2.659, "share_of_its_oxygens_on_Si": 0.5, "share_of_its_oxygens_on_Hf": 0.46}, "V": {"effective_coordination_number": 3.91, "oxygen_bond_angstrom": 1.73, "share_of_its_oxygens_on_Si": 0.22, "share_of_its_oxygens_on_Hf": 0.56}}, "Si_O_Si_bridges": 44, "oxygens_on_one_Si": 8, "O_O_bonds": 0}, "structure_from_the_learned_potentials": {"cell_angstrom": [10.5, 10.5, 30.0], "elements": "Si Si O O O O Si Si O Si Si Si O O Si O O O O O Si Si Si O Si Si O O Si Si O Si O O O O O Si Si O O O O O O O O O O O Si O Si O O O Si O O O Si O O O O O O O O Si Si O O O O O Hf Hf Hf O O O Hf O O O O O Hf O Hf O Hf O O O O Hf O O Hf O Hf Hf Hf O O Hf Hf O Hf O O O O O Hf O O O O O Hf Hf Hf O Hf O Hf O O O O O O Hf O O O O O Hf O Hf O V O O O Ba O O O Ba Ba O O Ba Ba V O O Ba", "tags": "1110111010001000001010101001111100010000111001100100101001011110011001011121111112121222212121211222122211121122221211122121211222111122222211211111111111111111111", "positions_angstrom": [[1.739, 0.112, 12.535], [8.128, 1.058, 9.302], [1.982, 5.724, 9.693], [2.651, 1.291, 7.319], [2.087, 9.672, 13.769], [8.541, 6.402, 11.359], [5.185, 7.011, 11.57], [8.625, 1.405, 6.21], [6.278, 3.32, 15.821], [2.862, 2.906, 7.25], [1.826, 6.92, 8.603], [10.411, 3.842, 6.16], [6.367, 7.719, 12.522], [6.499, 3.457, 7.483], [7.624, 4.631, 7.527], [4.256, 3.054, 6.328], [7.015, 5.874, 6.704], [8.949, 10.359, 5.787], [8.895, 8.837, 12.279], [7.37, 8.236, 5.662], [9.11, 10.495, 11.877], [3.783, 0.12, 7.357], [2.593, 4.272, 10.013], [3.461, 9.398, 6.326], [7.822, 7.799, 11.724], [7.291, 8.768, 8.868], [8.755, 1.414, 7.853], [8.526, 3.488, 14.417], [9.07, 4.093, 13.031], [7.584, 5.24, 10.664], [5.823, 8.232, 16.249], [3.794, 4.743, 12.627], [2.096, 7.242, 5.457], [6.136, 8.044, 7.978], [7.091, 1.838, 5.724], [2.261, 4.338, 13.031], [9.135, 4.276, 7.073], [0.604, 6.722, 5.944], [6.324, 7.329, 6.514], [3.176, 3.6, 8.708], [2.633, 10.125, 11.218], [2.115, 1.712, 12.717], [7.435, 2.289, 9.961], [7.843, 4.937, 9.091], [9.776, 2.42, 5.578], [7.25, 8.161, 10.292], [1.821, 8.271, 9.531], [1.421, 3.504, 6.743], [3.222, 7.095, 7.78], [7.942, 4.124, 11.828], [3.409, 7.758, 6.301], [8.639, 8.682, 7.909], [5.03, 3.034, 14.797], [4.869, 7.239, 5.793], [4.321, 8.107, 10.699], [10.0, 7.893, 5.679], [8.78, 8.806, 6.26], [0.131, 0.102, 12.421], [7.026, 10.352, 9.116], [6.028, 5.814, 10.813], [1.397, 3.119, 12.316], [4.085, 6.356, 12.598], [1.487, 3.333, 10.703], [5.224, 0.85, 7.132], [3.758, 9.966, 8.818], [10.322, 3.155, 12.573], [3.862, 4.271, 11.048], [0.204, 5.249, 5.323], [0.657, 6.54, 7.561], [3.14, 9.099, 10.054], [5.748, 2.313, 6.611], [9.225, 0.29, 10.287], [0.937, 9.452, 21.027], [6.23, 2.281, 21.022], [7.841, 2.444, 24.671], [5.028, 7.719, 18.85], [0.301, 7.469, 20.607], [5.483, 4.154, 20.391], [4.397, 7.231, 20.568], [0.931, 0.398, 18.672], [3.504, 10.073, 19.526], [2.591, 5.949, 24.665], [9.614, 5.992, 18.178], [10.282, 2.447, 24.614], [10.434, 4.293, 19.069], [7.843, 5.943, 24.666], [2.584, 9.448, 24.669], [10.236, 7.7, 22.657], [8.987, 7.696, 24.244], [0.42, 3.38, 15.6], [6.4, 9.444, 23.144], [0.921, 2.578, 20.992], [8.988, 0.693, 24.246], [1.123, 5.72, 21.094], [7.513, 4.191, 22.854], [9.747, 5.436, 13.739], [8.991, 9.972, 20.007], [3.734, 0.695, 24.244], [4.986, 0.694, 22.659], [7.516, 0.692, 22.858], [9.322, 4.013, 20.629], [4.987, 7.693, 22.657], [3.734, 7.697, 24.241], [3.737, 4.196, 24.246], [4.551, 0.915, 20.626], [8.885, 2.033, 20.492], [3.684, 2.744, 20.473], [1.151, 5.949, 23.138], [10.478, 0.694, 20.42], [9.228, 6.266, 20.192], [6.401, 5.943, 23.143], [7.514, 7.695, 22.856], [4.986, 4.194, 22.661], [10.238, 0.695, 22.658], [7.587, 4.196, 19.61], [10.283, 5.948, 24.611], [2.126, 4.082, 20.086], [5.504, 0.932, 18.899], [5.329, 4.085, 18.408], [2.264, 7.699, 22.85], [2.266, 0.698, 22.852], [3.748, 5.367, 20.276], [6.4, 2.441, 23.144], [7.083, 3.497, 17.688], [1.148, 9.448, 23.139], [6.154, 9.909, 20.945], [4.902, 9.654, 17.926], [10.278, 9.448, 24.613], [1.151, 2.447, 23.141], [2.589, 2.448, 24.67], [3.698, 3.514, 15.515], [2.428, 7.651, 20.03], [6.061, 5.987, 21.078], [7.821, 1.742, 17.949], [5.025, 9.444, 24.612], [8.988, 4.192, 24.241], [5.031, 2.444, 24.618], [5.033, 5.948, 24.617], [7.836, 9.444, 24.677], [2.265, 4.197, 22.854], [2.981, 8.74, 17.172], [7.438, 0.652, 19.726], [10.237, 4.193, 22.656], [1.893, 9.112, 18.712], [7.948, 0.736, 12.647], [9.825, 4.55, 15.501], [8.707, 4.481, 16.907], [0.274, 7.676, 18.55], [5.018, 4.02, 13.377], [3.828, 5.787, 17.166], [0.07, 6.006, 16.224], [5.325, 1.591, 14.098], [2.361, 4.086, 18.216], [4.534, 9.551, 14.396], [2.419, 1.927, 16.928], [7.086, 9.642, 18.012], [7.933, 6.937, 17.597], [0.108, 7.957, 14.474], [7.754, 1.105, 15.245], [7.402, 8.39, 16.875], [8.488, 8.937, 15.674], [4.521, 0.313, 16.438], [5.731, 1.954, 11.533]]}, "structure_after_r2SCAN": {"cell_angstrom": [10.5, 10.5, 30.0], "elements": "Si Si O O O O Si Si O Si Si Si O O Si O O O O O Si Si Si O Si Si O O Si Si O Si O O O O O Si Si O O O O O O O O O O O Si O Si O O O Si O O O Si O O O O O O O O Si Si O O O O O Hf Hf Hf O O O Hf O O O O O Hf O Hf O Hf O O O O Hf O O Hf O Hf Hf Hf O O Hf Hf O Hf O O O O O Hf O O O O O Hf Hf Hf O Hf O Hf O O O O O O Hf O O O O O Hf O Hf O V O O O Ba O O O Ba Ba O O Ba Ba V O O Ba", "tags": "1110111010001000001010101001111100010000111001100100101001011110011001011121111112121222212121211222122211121122221211122121211222111122222211211111111111111111111", "positions_angstrom": [[1.666, 0.087, 12.552], [8.117, 1.062, 9.31], [1.989, 5.722, 9.687], [2.651, 1.291, 7.319], [1.975, 9.634, 13.783], [8.495, 6.344, 11.369], [5.133, 6.963, 11.552], [8.625, 1.405, 6.21], [6.034, 3.132, 15.848], [2.862, 2.906, 7.25], [1.826, 6.92, 8.603], [10.411, 3.842, 6.16], [6.318, 7.676, 12.488], [6.499, 3.457, 7.483], [7.624, 4.631, 7.527], [4.256, 3.054, 6.328], [7.015, 5.874, 6.704], [8.949, 10.359, 5.787], [8.861, 8.788, 12.294], [7.37, 8.236, 5.662], [9.052, 10.45, 11.888], [3.783, 0.12, 7.357], [2.561, 4.25, 10.015], [3.461, 9.398, 6.326], [7.792, 7.751, 11.726], [7.291, 8.768, 8.868], [8.755, 1.414, 7.853], [8.358, 3.258, 14.368], [8.926, 3.987, 13.058], [7.53, 5.198, 10.664], [5.409, 7.853, 16.239], [3.708, 4.68, 12.638], [2.096, 7.242, 5.457], [6.136, 8.044, 7.978], [7.091, 1.838, 5.724], [2.15, 4.335, 12.997], [9.135, 4.276, 7.073], [0.604, 6.722, 5.944], [6.324, 7.329, 6.514], [3.176, 3.6, 8.708], [2.592, 10.095, 11.239], [2.02, 1.698, 12.69], [7.409, 2.296, 9.944], [7.843, 4.937, 9.091], [9.776, 2.42, 5.578], [7.28, 8.142, 10.279], [1.797, 8.281, 9.506], [1.421, 3.504, 6.743], [3.222, 7.095, 7.78], [7.804, 4.078, 11.84], [3.409, 7.758, 6.301], [8.639, 8.682, 7.909], [4.802, 2.845, 14.821], [4.869, 7.239, 5.793], [4.276, 8.082, 10.698], [10.0, 7.893, 5.679], [8.78, 8.806, 6.26], [0.065, 0.101, 12.409], [7.026, 10.352, 9.116], [5.974, 5.789, 10.765], [1.296, 3.1, 12.285], [4.051, 6.289, 12.59], [1.428, 3.322, 10.669], [5.224, 0.85, 7.132], [3.758, 9.966, 8.818], [10.22, 3.158, 12.518], [3.815, 4.217, 11.065], [0.204, 5.249, 5.323], [0.657, 6.54, 7.561], [3.112, 9.101, 10.057], [5.748, 2.313, 6.611], [9.189, 0.275, 10.298], [0.496, 9.142, 21.075], [5.788, 1.944, 21.065], [7.37, 2.114, 24.733], [4.594, 7.386, 18.876], [-0.101, 7.152, 20.679], [5.052, 3.825, 20.432], [3.976, 6.909, 20.609], [0.522, 0.112, 18.721], [3.094, 9.739, 19.567], [2.12, 5.618, 24.727], [9.233, 5.709, 18.241], [9.812, 2.116, 24.676], [10.044, 3.995, 19.124], [7.372, 5.612, 24.728], [2.113, 9.117, 24.73], [9.765, 7.369, 22.719], [8.516, 7.365, 24.306], [0.202, 3.175, 15.654], [5.93, 9.113, 23.206], [0.472, 2.27, 21.044], [8.517, 0.362, 24.308], [0.676, 5.375, 21.146], [7.043, 3.86, 22.916], [9.511, 5.312, 13.845], [8.554, 9.686, 20.022], [3.264, 0.365, 24.306], [4.516, 0.364, 22.721], [7.045, 0.361, 22.92], [8.943, 3.705, 20.691], [4.516, 7.363, 22.719], [3.264, 7.366, 24.303], [3.266, 3.866, 24.307], [4.12, 0.575, 20.681], [8.457, 1.733, 20.546], [3.257, 2.411, 20.504], [0.68, 5.618, 23.2], [10.045, 0.386, 20.471], [8.82, 5.972, 20.216], [5.93, 5.612, 23.205], [7.044, 7.365, 22.918], [4.516, 3.864, 22.723], [9.767, 0.365, 22.72], [7.192, 3.901, 19.678], [9.813, 5.617, 24.673], [1.705, 3.75, 20.115], [5.085, 0.564, 18.948], [4.943, 3.748, 18.445], [1.794, 7.369, 22.912], [1.795, 0.368, 22.914], [3.317, 5.046, 20.272], [5.929, 2.111, 23.206], [6.738, 3.247, 17.765], [0.677, 9.118, 23.2], [5.71, 9.585, 21.0], [4.499, 9.312, 17.952], [9.808, 9.118, 24.675], [0.68, 2.117, 23.202], [2.119, 2.117, 24.732], [3.431, 3.229, 15.512], [2.009, 7.337, 20.095], [5.605, 5.657, 21.13], [7.373, 1.457, 17.999], [4.555, 9.113, 24.673], [8.517, 3.862, 24.303], [4.561, 2.113, 24.68], [4.562, 5.617, 24.679], [7.365, 9.114, 24.738], [1.795, 3.867, 22.916], [2.523, 8.478, 17.201], [7.009, 0.368, 19.798], [9.766, 3.863, 22.717], [1.468, 8.818, 18.777], [7.859, 0.658, 12.643], [9.564, 4.309, 15.572], [8.436, 4.133, 16.937], [-0.134, 7.388, 18.614], [4.85, 3.915, 13.458], [3.413, 5.463, 17.238], [-0.23, 5.77, 16.318], [5.152, 1.432, 14.089], [1.97, 3.72, 18.247], [4.424, 9.369, 14.336], [2.152, 1.608, 16.932], [6.686, 9.265, 18.013], [7.545, 6.575, 17.543], [-0.128, 7.804, 14.664], [7.53, 0.915, 15.327], [6.989, 8.044, 16.852], [8.06, 8.653, 15.654], [4.249, -0.028, 16.426], [5.728, 1.927, 11.603]]}, "run_times": ["melt and quench of 2 cells with the learned potential PET-MAD, 64 runs (163 atoms): 2,195 to 5,053 s each on 4 vCPUs (AMD EPYC, Intel Xeon).", "r²SCAN relaxation, 128 runs (163 atoms): 127 to 901 s each on 16 vCPUs (AMD EPYC, Intel Xeon).", "HSE06 single point, 4 runs (163 atoms): 440 to 866 s each on 16 vCPUs (AMD EPYC, Intel Xeon)."]}